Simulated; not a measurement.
{"formula": "PbReO4Cl", "space_group": "Pmn2_1", "property": "spin–orbit splittings at the band edges", "method": {"name": "r²SCAN with spin–orbit coupling", "program": "dft", "known_error": "In our tests on 11 semiconductors with no atom heavier than tellurium, r²SCAN's split-off energies were typically 5% under the measured ones (in Carrier and Wei, arXiv:cond-mat/0403409), while its gaps are usually too narrow, and its spin splittings have had only one test against measurement (Sakano et al., arXiv:1205.3005)."}, "notes": ["The bands, and so the gap, were made self-consistent with spin–orbit coupling, with no atom moved.", "Coordinates of k are in the reciprocal axes of the conventional cell.", "The remaining notes are on the crystal's structure and ground state.", "The gap in r²SCAN is typically 20 to 30% too narrow, by our tests.", "With spin–orbit coupling a gap in r²SCAN is usually too narrow, so it needn't be nearer the real one than the gap without."], "values": {"r²SCAN_gap_without_the_coupling_eV": 3.78, "r²SCAN_gap_with_the_coupling_eV": 3.48, "valence_top_at": "near k = (0, 0.02, 0)", "conduction_bottom_at": "near k = (0.32, 0, 0)", "valence_spin_splitting_meV": 2, "valence_spin_splitting_coefficient_α_eV_Å": 0.06, "conduction_spin_splitting_meV": 280, "conduction_spin_splitting_coefficient_α_eV_Å": 0.85}, "structure": {"cell": {"a": 5.719, "b": 9.446, "c": 4.515}, "sites": [["Pb", "2a", 0, 0.1774, 0], ["Re", "2a", 0, 0.6301, 0.0079], ["O", "2a", 0, 0.4559, 0.8926], ["O", "2a", 0, 0.6291, 0.3869], ["O", "4b", 0.2483, 0.2807, 0.3982], ["Cl", "2a", 0, 0.9632, 0.4337]], "relaxed_in": "r²SCAN", "starting_structure": "a measured one from the Crystallography Open Database"}, "ground_state": {"method": "r²SCAN", "program": "dft", "energy_above_hull_meV_per_atom": 0, "magnetic_order": "none"}, "notes_on_the_results": {"notes": ["Without the coupling, neither edge is a threefold level that lies clear of the other bands, so no split-off energy is given.", "Spins at the valence edge: the band's two branches lie 1.8 meV apart. The edge lies 0.014 Å⁻¹ from Γ, where time reversal makes them meet, and under 1 meV higher than the band there. Near Γ they part by 2αk, with a linear coefficient α of 0.06 eV Å along [0 1 0] and next to nothing across it. The spins keep mostly to one axis, along [1 0 0]. Their component along it makes up 98% of their squared length, with each direction of k weighted by its splitting squared.", "Spins at the conduction edge: the band's two branches lie 275 meV apart. The edge lies 0.195 Å⁻¹ from the zone-boundary point k = (0.5, 0, 0), where time reversal makes them meet, and 109 meV lower than the band there. Near that point they part by 2αk, with a linear coefficient α of 0.85 eV Å along [1 0 0] and next to nothing across it. The spins keep mostly to one axis, along [0 1 0]. Their component along it makes up 100% of their squared length, with each direction of k weighted by its splitting squared."]}, "run_times": {"this_property": ["r²SCAN+SOC single point with band energies (14 atoms, 40 k-points, with a search for the band edges): 6.8 min on 16 vCPUs (AMD EPYC)."]}}